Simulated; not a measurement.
{"step": "AlH(CH3)Cl* → AlH(CH3)* + Cl*", "face": "RhAl(110)", "about": "Part of a network of reactions for the thermal atomic layer deposition of RhAl on itself. The slab was cut from the crystal at rev-vdW-DF2's lattice (a = 2.990 Å), and is 6.4 Å thick, with its lowest 50% of atoms held and Al and Rh outermost. In rev-vdW-DF2 it had the lowest surface energy of 8 endings of 5 low-index faces that aren't polar, each in its smallest cell, at chemical potentials midway between those of the film's equilibria with its two neighbouring solids. In rev-vdW-DF2's tests of this slab with Cl, CO and an adatom, a finer k-mesh than the energies' moved an energy of adsorption by up to 0.04 eV (2.3%), a wider cell (where the site was the same) by 0.009 eV (0.5%), and more held layers by 0.06 eV (3.7%), where the percentages are of those energies' mean size.", "method": "Plane-wave PAW DFT in our DFT code. rev-vdW-DF2 made the structures and vibrations, from starts that learned potentials proposed, and r²SCAN+rVV10, optB88-vdW and RPBE are single points on those structures. optB88-vdW is close kin to rev-vdW-DF2, so their agreement shows little, and RPBE has no dispersion, so it binds large fragments too weakly. A star marks what is adsorbed. Each fragment is alone in its cell on a clean face, where a film that grows is crowded and rough. Energies are electronic, with no zero-point energy unless they say so. The slab is Al32Rh32, with its lowest 32 atoms held, in a cell of 1.01 nm² by 25 Å, with a dipole correction. Its k-mesh is 2×2 shifted for structures and 3×3 for energies, which are extrapolated from a Gaussian smearing of 0.2 eV. Each energy had a search for lower electronic states. rev-vdW-DF2's also tested for a magnet, and the other methods have spin only where it found one. Wavenumbers are with the slab held still, so by the reduced mass the stretch of a bond to one of its atoms is too low, by up to about half where that atom is much the lighter. Reactants and products are each at their lowest found, and apart, from runs that aren't among those timed here. Free molecules and solids were relaxed in rev-vdW-DF2 too, in cells and meshes of their own, and each method has one cutoff for them and the slab. Atoms count as bonded within 1.22 times the sum of their covalent radii plus 0.1 Å, and hollows of different stacking aren't told apart.", "search": "The learned potential PET-MAD began 18 scans and 40 guesses with the bonds half made, and refined the lowest, which it also tried at 24 other places. Another learned potential climbed from 32 copies of the lowest tops. DFT tried 1 of the lowest paths, and a lower one may exist. Moves between sites and conformers are taken to be faster than the step. One calculator jumped between all these structures, which is the likely cause of any warning on its trajectory's energy.", "known_errors": ["Against 15 barriers of small molecules on Ru, Rh, Ir and NiAl, derived from measurements (three are those of functionals that match molecular beams, one of them RPBE), the mean absolute error was 0.41 eV (46% of the mean size) in rev-vdW-DF2, 0.50 (55%) in r²SCAN+rVV10, 0.35 (39%) in optB88-vdW and 0.16 (18%) in RPBE. On average rev-vdW-DF2 put the 7 from the gas 0.56 eV (77%) too low, the 5 splittings on the surface 0.29 eV (31%) too low and the 3 recombinations 0.28 eV (22%) too high. In rev-vdW-DF2, 29 differences between them of over 0.2 eV (0.87 on average) were 58% off, and 86% had the right sign. So rev-vdW-DF2 missed our pass mark (0.2 eV and 25%, with differences under 50% off and 85% right in sign). RPBE met it. Trends between faces are barely tested. No measured case had a halogen, a precursor or a large ligand, or was on Mo or a silicide.", "In all 26 whole reactions that were checked against tabulated enthalpies (of metal halides, carbonyls and RuO₄), all four methods put the way from the gaseous precursor to the film too far uphill, by a mean 1.6 to 1.9 eV a molecule (47% to 57% of the mean size). Their spread doesn't show this error, and how it's shared among the steps is unknown.", "A random 162 steps were searched again on PET-MAD alone, about three times as hard and from another seed. In rev-vdW-DF2 its top was over 0.1 eV lower (about 14% of a typical barrier) in 24, and that much higher in 11. Only 10 of the lower ones were converged saddles that lead to the products, and those were at most 0.5 eV lower.", "As a test of the program alone, VASP made r²SCAN+rVV10 single points on the same structures for 1099 steps of smaller fragments without spin. Its barriers differed from our DFT code's by a mean 0.004 eV (0.6% of their mean size), and by at most 0.03."], "outcome": "The top is a saddle that was converged on DFT's forces, with a negative curvature along its mode. DFT relaxations from its two sides gave the structures before and after it. Those could stop at 0.05 eV/Å, so either may be a shelf and no true minimum.", "top_above_the_reactants_eV": {"rev-vdW-DF2": 0.11, "r²SCAN+rVV10": 0.05, "optB88-vdW": 0.15, "RPBE": 0.18, "range": "0.13 eV, 106% of their mean size (0.10 eV without RPBE)"}, "top_above_the_free_molecule_eV": {"rev-vdW-DF2": -2.54, "r²SCAN+rVV10": -2.93, "optB88-vdW": -2.43, "RPBE": -1.7, "range": "1.23 eV, 51% of their mean size (0.50 eV without RPBE)", "signs": "agree"}, "reaction_energy_eV": {"rev-vdW-DF2": 0.04, "r²SCAN+rVV10": -0.06, "optB88-vdW": 0.12, "RPBE": 0.13, "range": "0.19 eV, of values near zero (0.18 eV without RPBE)", "signs": "differ"}, "rates": {"about": "By transition-state theory, at kT/h over the highest in free energy of the top and the two sides, with no tunnelling, diffusion or count of equivalent paths. Where two fragments meet, a constant is per site, and is to be multiplied by both coverages. The adsorbate's atoms vibrate harmonically on a rigid slab, with imaginary modes and those under 50 cm⁻¹ raised to that, which understates the entropy of what is loosely bound.", "°C": [200, 300, 400], "forward": {"rev-vdW-DF2_zero_point_change_to_the_top_eV": -0.02, "rev-vdW-DF2_prefactor_over_the_top_at_300_°C_per_s": "5.7e+12", "log10_rate_constant_per_s": {"rev-vdW-DF2": [11.7, 11.9, 12.1], "r²SCAN+rVV10": [12.4, 12.5, 12.5], "optB88-vdW": [11.3, 11.6, 11.8], "RPBE": [11.0, 11.3, 11.5], "range": [1.4, 1.2, 1.0], "range_without_RPBE": [1.1, 0.9, 0.7]}}, "backward": {"rev-vdW-DF2_zero_point_change_to_the_top_eV": 0.0, "rev-vdW-DF2_prefactor_over_the_top_at_300_°C_per_s": "3.0e+12", "log10_rate_constant_per_s": {"rev-vdW-DF2": [11.8, 11.9, 12.0], "r²SCAN+rVV10": [11.4, 11.6, 11.7], "optB88-vdW": [12.1, 12.2, 12.3], "RPBE": [11.9, 12.0, 12.1], "range": [0.7, 0.6, 0.6], "range_without_RPBE": [0.7, 0.6, 0.6]}}, "from_the_gas": {"about": "Of an ideal gas that is trapped at every collision, and then either leaves or takes this step, on 15 sites a nm².", "collisions_per_site_and_s_at_10_Pa": [9100.0, 8300.0, 7600.0], "log10_chance_per_collision": {"rev-vdW-DF2": [0.0, 0.0, 0.0], "r²SCAN+rVV10": [0.0, 0.0, 0.0], "optB88-vdW": [0.0, 0.0, 0.0], "RPBE": [0.0, 0.0, 0.0], "range": [0.0, 0.0, 0.0], "range_without_RPBE": [0.0, 0.0, 0.0]}}}, "in_rev-vdW-DF2": {"apart": {"AlH(CH3)Cl*": "Al to 2 Al and 2 Rh; Cl to 1 Al; H to 1 Rh", "AlH(CH3)*": "Al to 2 Al and 2 Rh; H to 1 Rh", "Cl*": "Cl to 1 Al and 2 Rh"}, "along_the_path": {"before": {"eV_against_the_top_on_the_structures_mesh": -0.13, "parting_Al1–Cl6_Å": 2.3, "bonded": "Al to 2 Al and 2 Rh; Cl to 1 Al; H to 1 Rh"}, "top": {"eV_against_the_top_on_the_structures_mesh": 0.0, "parting_Al1–Cl6_Å": 2.83, "bonded": "Al to 2 Al and 2 Rh; Cl to 1 Al; H to 1 Rh"}, "after": {"eV_against_the_top_on_the_structures_mesh": -0.03, "parting_Al1–Cl6_Å": 3.38, "bonded": "Al to 2 Al and 2 Rh; Cl to 1 Al and 2 Rh; H to 1 Rh"}}, "at_the_top": {"bonds_to_the_slab_Å": {"Al1–Rh(s)": [2.45, 2.55], "Al1–Al(s)": [2.8, 3.06], "Cl6–Al(s)": [2.35], "H7–Rh(s)": [1.65]}, "own_bonds_Å": {"Al1–C2": 1.95, "C2–H3": 1.1, "C2–H4": 1.1, "C2–H5": 1.1, "Al1–Cl6": 2.83, "Al1–H7": 2.01}, "bader_charge_e": 0.23, "bader_charges_e": {"Al1": 1.96, "C2": -0.73, "H3": 0.01, "H4": 0.01, "H5": 0.01, "Cl6": -0.74, "H7": -0.3}, "work_function_eV": {"clean": 5.05, "with_it": 4.86}, "d_band_centre_of_the_bonded_atoms_when_clean_eV": -1.61, "largest_move_of_a_slab_atom_Å": 0.16, "wavenumbers_cm-1": "69i 46 72 88 93 146 171 218 245 269 613 641 655 661 1173 1392 1397 1741 2939 3014 3026", "structure_Å": "Al1 0.00 0.00 1.91; C2 -0.29 0.12 3.84; H3 -1.16 0.76 4.05; H4 -0.48 -0.87 4.27; H5 0.59 0.55 4.34; Cl6 2.43 -1.44 2.07; H7 1.13 1.63 1.58; Al(s) -1.86 1.45 -0.03; Al(s) 1.65 -1.04 -0.10; Rh(s) -0.93 -0.98 -0.13; Rh(s) 0.78 1.46 -0.03"}}, "notes": ["No barrier was sought between the gas and its adsorbed state."], "doubts": ["Some of these results are doubtful; see the notes after them."], "notes_on_the_results": {"doubts": ["AlH(CH3)* is 0.62 eV higher in rev-vdW-DF2 in the lowest pose found with no bond past the usual limit."]}, "run_times": ["a search for a fragment's poses with the learned potential PET-MAD (71 atoms): 353 s on 16 vCPUs (Intel Xeon).", "a search for a step's saddles with the learned potential PET-MAD (71 atoms): 577 s on 16 vCPUs (AMD EPYC).", "rev-vdW-DF2 search for a saddle and its ends in our DFT code, with the learned potential PET-MAD choosing the steps (71 atoms): 405 s on 16 vCPUs (AMD EPYC).", "rev-vdW-DF2 relaxation of a slab in our DFT code (64 atoms): 21 s on 16 vCPUs (AMD EPYC).", "rev-vdW-DF2 single point on a slab in our DFT code, with a search for lower electronic states, 3 runs (64 to 71 atoms): 12 to 222 s each on 16 vCPUs (AMD EPYC).", "r²SCAN+rVV10 single point on a slab in our DFT code, with a search for lower electronic states, 2 runs (64 to 71 atoms): 72 to 101 s each on 16 vCPUs (AMD EPYC).", "optB88-vdW single point on a slab in our DFT code, with a search for lower electronic states, 2 runs (64 to 71 atoms): 21 to 37 s each on 16 vCPUs (AMD EPYC).", "RPBE single point on a slab in our DFT code, with a search for lower electronic states, 2 runs (64 to 71 atoms): 18 to 45 s each on 16 vCPUs (AMD EPYC, Intel Xeon).", "searches for saddles and their ends with a learned potential, and not DFT (71 atoms): 15 s on one shared H100.", "rev-vdW-DF2 force constants of an adsorbate by finite differences in our DFT code, 2 runs (71 atoms): 211 to 254 s each on 16 vCPUs (AMD EPYC)."]}